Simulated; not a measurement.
{"formula": "MgTi3N", "space_group": "Pm-3m", "property": "electric field gradients and quadrupole couplings", "method": {"name": "r²SCAN", "program": "dft", "known_error": "In our tests on 74 crystals, 83 quadrupole couplings of various elements lay typically 10% from the measured ones, and within 25% four times in five, though small ones can be far off."}, "notes": ["The gradients are for atoms at rest. Vzz is the tensor's principal value of largest size. A coupling is the size of eQVzz/h, for the isotope's tabulated quadrupole moment Q (Stone, IAEA, INDC(NDS)-0833, 2021)."], "values": {"sites": {"Mg": {"Vzz_1e21_V_per_m2": 0.0}, "Ti": {"Vzz_1e21_V_per_m2": -7.7, "asymmetry": 0.0, "Vzz_axis": "along ⟨100⟩ (towards a neighbouring N)", "isotope": "49Ti", "quadrupole_coupling_size_MHz": 46.0, "highest_NQR_line_MHz": 9.85}, "N": {"Vzz_1e21_V_per_m2": 0.0}}}, "structure": {"cell": {"a": 4.178}, "sites": [["Mg", "1a", 0, 0, 0], ["Ti", "3c", 0, 0.5, 0.5], ["N", "1b", 0.5, 0.5, 0.5]], "relaxed_in": "r²SCAN", "starting_structure": "a calculated one from the Open Quantum Materials Database"}, "ground_state": {"method": "r²SCAN", "program": "dft", "energy_above_hull_meV_per_atom": 97, "magnetic_order": "none"}, "notes_on_the_results": {"notes": ["Among the atoms of Ti, Vzz lies along 3 different directions."]}, "run_times": {"this_property": ["r²SCAN single point with electric field gradients, 2 runs (5 atoms): 6 s (2,916 k-points) and 9 s (5,488 k-points) on 4 vCPUs (AMD EPYC)."]}}